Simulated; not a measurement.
{"material": "amorphous Ge₄₈Se₃₈Te₁₄", "nominal_atomic_percent": {"Ge": 48.0, "Se": 38.0, "Te": 14.0}, "how_its_cells_were_made": "A learned potential (a NEP) cooled 6 melts of about 100 atoms (starting temperature 1200 K) at 0.7 K/ps, under 0.3 GPa, and another, PET-MAD, annealed them. VASP, in r²SCAN+rVV10 without spin, then relaxed each glass's atoms and volume at 0 K. The melts were cooled under a load, which was chosen to bring six trial glasses near their measured densities. So fast a quench leaves more disorder than a real glass has, and the composition may really crystallise or unmix.", "cell": "Number 6 of 6. One cell's values scatter about the glass's.", "atoms_in_the_cell": {"Ge": 48, "Se": 38, "Te": 14}, "structure": {"method": "A learned potential's quench, last relaxed in r²SCAN+rVV10 by our DFT code.", "cubic_cell_side_angstrom": 13.957, "positions_angstrom": {"Ge": [[3.09, 4.29, 1.53], [0.02, 12.04, 9.35], [9.74, 3.14, 10.82], [4.54, 2.13, 1.68], [10.15, 9.22, 9.4], [0.38, 4.02, 4.5], [13.17, 0.63, 6.18], [13.16, 1.37, 10.07], [9.01, 7.13, 10.2], [12.72, 10.97, 7.2], [3.9, 9.17, 7.29], [8.21, 10.49, 0.58], [13.09, 12.4, 3.1], [1.2, 1.21, 12.77], [8.03, 3.89, 9.03], [4.1, 12.27, 10.57], [11.31, 9.46, 3.53], [10.59, 6.84, 0.45], [3.2, 12.14, 5.29], [12.03, 2.87, 5.46], [5.16, 0.46, 3.41], [11.63, 10.7, 0.46], [0.72, 2.0, 2.44], [3.56, 5.83, 4.91], [1.44, 10.06, 12.25], [3.08, 6.34, 11.23], [10.76, 9.39, 7.05], [6.58, 11.25, 9.39], [10.18, 13.89, 8.47], [7.49, 6.4, 4.76], [0.78, 12.01, 1.2], [6.75, 11.15, 3.45], [13.33, 7.0, 10.14], [4.51, 12.9, 13.87], [13.82, 7.74, 5.42], [12.47, 0.73, 2.1], [5.18, 9.37, 13.25], [9.53, 2.89, 0.86], [6.47, 0.62, 8.38], [5.18, 2.11, 10.89], [7.12, 8.73, 6.13], [3.21, 2.79, 12.29], [1.7, 6.57, 6.52], [3.93, 3.72, 8.19], [8.26, 2.64, 2.99], [6.58, 6.13, 2.31], [8.09, 6.11, 0.1], [11.16, 5.5, 3.67]], "Se": [[0.73, 13.59, 4.54], [8.99, 4.26, 4.64], [5.77, 4.32, 9.93], [0.59, 0.37, 8.16], [5.24, 9.93, 4.98], [11.28, 4.44, 1.3], [11.38, 12.93, 6.32], [5.83, 1.06, 13.94], [12.93, 9.15, 1.61], [6.78, 12.55, 7.31], [13.14, 12.17, 13.3], [2.04, 0.24, 1.01], [2.38, 10.32, 0.62], [7.14, 0.69, 10.69], [3.77, 9.83, 11.21], [6.1, 8.97, 8.53], [2.81, 3.6, 4.23], [7.97, 3.81, 13.25], [4.17, 0.41, 5.53], [4.61, 12.26, 2.46], [0.18, 10.1, 5.33], [0.84, 3.81, 0.81], [4.2, 4.76, 13.27], [11.82, 13.21, 10.26], [6.58, 11.47, 13.02], [9.83, 7.5, 2.87], [0.58, 4.51, 6.92], [10.88, 1.45, 3.77], [7.56, 0.48, 3.74], [12.31, 9.28, 10.46], [4.11, 1.2, 8.85], [8.98, 10.33, 5.78], [9.03, 11.24, 9.93], [8.44, 6.07, 8.12], [6.78, 9.18, 1.92], [6.08, 3.73, 2.83], [5.5, 5.77, 6.2], [1.78, 13.23, 11.38]], "Te": [[6.87, 7.29, 11.98], [9.91, 9.42, 12.94], [11.62, 6.96, 6.62], [9.89, 11.69, 2.26], [10.92, 0.87, 13.88], [7.62, 2.38, 6.92], [2.96, 11.58, 8.04], [2.07, 7.73, 8.82], [10.84, 5.64, 11.32], [1.97, 3.99, 10.22], [0.83, 7.23, 12.5], [0.13, 6.41, 3.14], [3.94, 6.89, 2.49], [11.3, 2.61, 8.44]]}}, "density": {"method": "The volume that VASP's r²SCAN+rVV10 gave after the learned potential's quench.", "known_error": "It was about 4% under the measured density in 32 chalcogenide glasses and films.", "g_per_cm3": 5.05}, "thermal_conductivity": {"method": "Calculated by the harmonic theory of Allen and Feldman, in r²SCAN+rVV10 without spin, by our plane-wave PAW DFT code. That relaxed the cell's atoms again at its volume, to 0.003 eV/Å, and found its force constants by perturbation theory, at 300 eV and Γ. They were interpolated to 4×4×4 wavevectors. The long-ranged forces of the Born charges are left out in this cell, where the filled and empty levels at that k-point, which may be a defect's, lie within 0.5 eV, and the levels there are smeared by 0.05 eV. A mode's diffusivity sums its couplings to the others by the heat flux, and we gave that sum's delta function a Gaussian's standard deviation of 0.38 meV, which is four spacings of the lower half of the modes. The modes have Bose–Einstein statistics, and the structure is frozen at every temperature. Anharmonicity, the long free paths of sound waves, any electrons' heat and a film's interfaces are left out.", "known_error": "It usually reads low, and it failed its check on changes. For about 35 chalcogenide glasses and films at room temperature, it gave a median of about 0.75 of the measured value, and 0.6 to 1.15 for eight in ten. Most bulk selenides read about 0.7, as did Ge₂Sb₂Te₅, the best-measured film, while one laboratory's films and two Te-rich glasses mostly read high. It followed the changes among bulk Ge–Ga–Se glasses, but among like tellurides it did worse than assuming none. Other temperatures are unchecked, and many such glasses soften or crystallise below 600 K.", "at_300_k_w_per_m_k": 0.189, "along_x_y_and_z_at_300_k_w_per_m_k": [0.201, 0.19, 0.175], "by_temperature_w_per_m_k": {"100 K": 0.17, "150 K": 0.181, "200 K": 0.185, "250 K": 0.187, "300 K": 0.189, "400 K": 0.19, "500 K": 0.191, "600 K": 0.191}}, "run_times": ["r²SCAN+rVV10 relaxation, perturbation theory and Allen–Feldman sums in our DFT code (100 atoms): 917 s on 16 vCPUs (AMD EPYC)."]}